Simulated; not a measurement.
{"formula": "MoFeGa", "space_group": "P-62m", "property": "altermagnetism and spin splitting", "method": {"name": "r²SCAN", "program": "dft", "known_error": "Its classing of a given order agreed with a second analysis for all 137 antiferromagnets in our tests, so it is as sure as the calculated order and structure."}, "notes": ["The remaining notes are on the crystal's structure and ground state.", "r²SCAN puts the magnetic metals Cr, Fe and Co too low in energy beside many of their compounds, so one that has been made can seem unstable, most of all where that element is among its competing phases.", "r²SCAN can give a metal moments that are too large, or that the real one lacks, and can choose the wrong order."], "caution": "The crystal's structure or ground state is in some doubt; see the notes after the results.", "values": {"is_altermagnet": false, "largest_spin_moment_within_a_sphere_μB": 2.36}, "structure": {"cell": {"a": 7.143, "c": 2.785}, "sites": [["Mo", "3f", 0.3575, 0, 0], ["Fe", "1a", 0, 0, 0], ["Fe", "2d", "1/3", "2/3", 0.5], ["Ga", "3g", 0.696, 0, 0.5]], "relaxed_in": "r²SCAN", "starting_structure": "a calculated one from the Alexandria database"}, "ground_state": {"method": "r²SCAN", "program": "dft", "energy_above_hull_meV_per_atom": 186, "magnetic_order": "antiferromagnetic"}, "notes_on_the_results": {"notes": ["In the calculated order, spins are opposed in all of the Fe1–Fe1 pairs at 2.78 Å and in all of the Fe2–Fe2 pairs at 2.78 Å. An element's sites are numbered as they come in the structure. The real crystal's pattern can be another.", "It isn't an altermagnet, since a translation takes one spin's atoms to the other's, which makes the two spins' bands the same at every k-point. None of the orders that were searched is one.", "The remaining notes are on the crystal's structure and ground state.", "In its magnetic order, a distortion shifts atoms by up to 0.08 Å, which is averaged out in the structure that is given."]}}